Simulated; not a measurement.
{"material": "amorphous Hf₀.₇Al₀.₃O₁.₈₅ on monolayer WSe₂", "family": "amorphous insulators on monolayer channels", "design": {"channel": "WSe2", "host": "Hf", "guest": "Al", "share": 0.3, "nitrogen": 0}, "what": "one cell of amorphous Hf₀.₇Al₀.₃O₁.₈₅", "formula": "Al12Hf28O74", "method": "Quenched from the melt with the learned potential PET-MAD, which also gave the vibrations, and relaxed with its cell in r²SCAN (our DFT code). The gap with vibrations is from one snapshot, so its difference from the gap at rest is noisy. A gap is at Γ. It passes over one filled level for every 20 anions, and up to as many empty ones that are spread over fewer than ten atoms. The optical permittivity is from r²SCAN in VASP.", "check_against_measurements": {"summary": "This method failed its check, against 20 barriers for holes by photoemission on MoS₂ and WS₂ of one or more layers. A change of insulator was 1.31 eV off (root mean square), where 0.5 was allowed and predicting no change gives 1.28. The values were 1.0 eV off, and the worst, one each of TiO₂ and ZnO, 2.5 eV. Three changes of channel on silica were 0.95 eV off, against 0.57. Six conduction edges by internal photoemission were from 0.4 eV too low to 1.4 eV too high. These figures are from before hydrogen was tethered to the anions in the melt. The channel's gap, which the barrier for electrons subtracts, is unchecked, as are the density, the permittivity and the bonds.", "properties": {}}, "caveats": ["By our own rule, a cell is partly crystallised if its cations' strongest Bragg peak is over half a perfect crystal's. Glassy ones have 0.15 to 0.4 of it, and some lie between.", "The hybrid's gaps of these glasses can miss those of real films by about 2 eV either way. Silica's is 9.9 eV against a measured 8.9 (Afanas'ev and Stesmans, 2000)."], "quench_ps": 13.8, "partly_crystallised": false, "density_g_cm3": 7.536, "optical_permittivity_zz": 3.774, "gap_ev": {"r2scan": 4.39, "hse06": 5.488, "dielectric_dependent_pbe0": 6.4, "dielectric_dependent_pbe0_with_vibrations": 5.929}, "cations": {"Al": {"anions_around": 4.25, "median_bond_angstrom": 1.782}, "Hf": {"anions_around": 6.607, "median_bond_angstrom": 2.119}}, "largest_force_left_ev_angstrom": 0.018, "structure_from_learned_potential": {"lattice_angstrom": [[11.292, 0.0, 0.0], [0.0, 11.292, 0.0], [0.0, 0.0, 11.292]], "sites_fractional": [["O", 0.7254, 0.2926, 0.2436], ["O", 0.289, 0.9547, 0.1613], ["O", 0.1308, 0.3225, 0.6651], ["Hf", 0.3873, 0.0778, 0.0574], ["Al", 0.3795, 0.3338, 0.9016], ["O", 0.4792, 0.1033, 0.5703], ["O", 0.9744, 0.0592, 0.6953], ["Hf", 0.8954, 0.3336, 0.1922], ["Hf", 0.0101, 0.9045, 0.6037], ["O", 0.5453, 0.6604, 0.4205], ["Al", 0.3965, 0.6388, 0.4651], ["O", 0.7839, 0.5057, 0.8388], ["O", 0.9623, 0.9231, 0.9864], ["Al", 0.4658, 0.391, 0.3811], ["Hf", 0.4297, 0.5707, 0.116], ["Al", 0.6367, 0.5618, 0.33], ["Hf", 0.8643, 0.6017, 0.6992], ["O", 0.1389, 0.7721, 0.5532], ["Hf", 0.8375, 0.853, 0.3355], ["O", 0.0372, 0.2727, 0.8578], ["O", 0.3712, 0.9564, 0.7139], ["O", 0.3156, 0.7095, 0.3512], ["Hf", 0.2873, 0.3851, 0.5939], ["Hf", 0.0419, 0.0729, 0.3493], ["O", 0.9648, 0.6871, 0.046], ["O", 0.5504, 0.8501, 0.5955], ["O", 0.211, 0.1052, 0.757], ["Al", 0.6339, 0.7405, 0.5207], ["O", 0.3955, 0.2522, 0.3749], ["Hf", 0.0099, 0.39, 0.5336], ["O", 0.9625, 0.7504, 0.4093], ["O", 0.9081, 0.182, 0.311], ["O", 0.7125, 0.9983, 0.6635], ["O", 0.0381, 0.6485, 0.7371], ["O", 0.3934, 0.484, 0.4883], ["Hf", 0.8674, 0.3386, 0.8849], ["Hf", 0.8232, 0.1412, 0.6486], ["O", 0.6109, 0.4276, 0.3995], ["O", 0.2547, 0.9227, 0.3828], ["O", 0.0862, 0.6273, 0.2702], ["O", 0.1718, 0.3936, 0.4447], ["O", 0.9159, 0.9778, 0.4483], ["O", 0.2884, 0.7571, 0.7942], ["Hf", 0.1172, 0.2344, 0.0187], ["O", 0.2564, 0.61, 0.1016], ["O", 0.3912, 0.3324, 0.7404], ["O", 0.7171, 0.1693, 0.5039], ["O", 0.4127, 0.1766, 0.9012], ["O", 0.7526, 0.0829, 0.074], ["O", 0.1463, 0.607, 0.9178], ["Hf", 0.6078, 0.3473, 0.1119], ["Hf", 0.1036, 0.449, 0.8125], ["O", 0.6961, 0.8552, 0.4366], ["O", 0.228, 0.3668, 0.9266], ["Hf", 0.0818, 0.5573, 0.0947], ["O", 0.7041, 0.8979, 0.9266], ["O", 0.959, 0.2254, 0.5526], ["O", 0.1952, 0.0652, 0.9788], ["O", 0.4245, 0.6666, 0.9626], ["Al", 0.2725, 0.695, 0.9487], ["Hf", 0.3978, 0.8662, 0.2677], ["O", 0.9432, 0.401, 0.3617], ["Al", 0.1017, 0.1566, 0.6487], ["O", 0.8414, 0.7182, 0.8539], ["O", 0.6806, 0.0569, 0.3168], ["O", 0.5242, 0.9543, 0.1322], ["O", 0.9445, 0.4306, 0.7137], ["O", 0.8936, 0.5151, 0.17], ["O", 0.2863, 0.2034, 0.5773], ["O", 0.7546, 0.3917, 0.0301], ["O", 0.1281, 0.0481, 0.5252], ["O", 0.9831, 0.4736, 0.9552], ["Hf", 0.1051, 0.9522, 0.0971], ["Hf", 0.3228, 0.0869, 0.4448], ["Hf", 0.9259, 0.5803, 0.3459], ["Hf", 0.1448, 0.7758, 0.3735], ["O", 0.9353, 0.2526, 0.0432], ["O", 0.1023, 0.3752, 0.16], ["Al", 0.4323, 0.8094, 0.7006], ["Hf", 0.2458, 0.3201, 0.2696], ["O", 0.0924, 0.8781, 0.7669], ["Al", 0.2093, 0.6857, 0.671], ["O", 0.468, 0.9848, 0.379], ["Al", 0.7586, 0.1857, 0.3552], ["O", 0.1765, 0.8222, 0.9824], ["O", 0.9193, 0.5499, 0.5274], ["O", 0.7743, 0.2341, 0.7815], ["Al", 0.8122, 0.948, 0.0338], ["Hf", 0.0182, 0.7591, 0.886], ["O", 0.8738, 0.8169, 0.6594], ["Hf", 0.808, 0.5901, 0.9975], ["O", 0.0521, 0.9032, 0.2664], ["O", 0.664, 0.6773, 0.0243], ["O", 0.0687, 0.1098, 0.1625], ["O", 0.7045, 0.6735, 0.6405], ["O", 0.3807, 0.4427, 0.252], ["O", 0.8038, 0.8703, 0.1702], ["O", 0.4705, 0.4117, 0.006], ["Hf", 0.6113, 0.0105, 0.4965], ["O", 0.194, 0.1672, 0.346], ["O", 0.3969, 0.932, 0.9469], ["O", 0.2851, 0.2258, 0.1212], ["Hf", 0.2425, 0.9442, 0.8412], ["Hf", 0.5454, 0.8082, 0.9943], ["Al", 0.6342, 0.0632, 0.1665], ["O", 0.5931, 0.5116, 0.1862], ["O", 0.2205, 0.5269, 0.6839], ["O", 0.4762, 0.7352, 0.1707], ["Hf", 0.384, 0.1421, 0.7176], ["O", 0.7638, 0.6519, 0.3332], ["O", 0.5327, 0.1822, 0.1276], ["O", 0.3615, 0.7046, 0.5996], ["O", 0.5461, 0.7891, 0.8097], ["Hf", 0.7124, 0.8392, 0.7543]]}, "structure_after_r2scan": {"lattice_angstrom": [[11.454, 0.076, -0.234], [0.076, 11.121, -0.034], [-0.234, -0.034, 11.258]], "sites_fractional": [["O", 0.7253, 0.2944, 0.2446], ["O", 0.2928, 0.9534, 0.1639], ["O", 0.1297, 0.3233, 0.6632], ["Hf", 0.3865, 0.0779, 0.0609], ["Al", 0.3714, 0.3356, 0.9053], ["O", 0.4817, 0.1043, 0.5782], ["O", 0.9757, 0.0526, 0.6901], ["Hf", 0.8902, 0.3348, 0.1871], ["Hf", 0.0056, 0.8932, 0.5956], ["O", 0.5436, 0.66, 0.4197], ["Al", 0.4, 0.6332, 0.4635], ["O", 0.7824, 0.5024, 0.8385], ["O", 0.96, 0.9288, 0.9843], ["Al", 0.4683, 0.3873, 0.3867], ["Hf", 0.4263, 0.5687, 0.122], ["Al", 0.6372, 0.5597, 0.3333], ["Hf", 0.8543, 0.5936, 0.6963], ["O", 0.1421, 0.7623, 0.5524], ["Hf", 0.8238, 0.86, 0.3378], ["O", 0.0347, 0.2698, 0.8538], ["O", 0.3683, 0.9572, 0.7141], ["O", 0.3163, 0.7024, 0.3488], ["Hf", 0.2832, 0.387, 0.5954], ["Hf", 0.0434, 0.0746, 0.3494], ["O", 0.9696, 0.6907, 0.0417], ["O", 0.5488, 0.857, 0.5983], ["O", 0.2104, 0.1064, 0.7542], ["Al", 0.6269, 0.7443, 0.5231], ["O", 0.397, 0.249, 0.3771], ["Hf", 0.0074, 0.3902, 0.5296], ["O", 0.963, 0.7619, 0.4084], ["O", 0.9089, 0.1832, 0.3038], ["O", 0.7197, 0.9985, 0.6614], ["O", 0.0178, 0.6317, 0.7479], ["O", 0.396, 0.4789, 0.4952], ["Hf", 0.8677, 0.3359, 0.8833], ["Hf", 0.8272, 0.1404, 0.646], ["O", 0.6109, 0.4271, 0.4068], ["O", 0.2695, 0.9164, 0.3912], ["O", 0.0859, 0.6292, 0.2712], ["O", 0.1688, 0.3968, 0.4443], ["O", 0.9118, 0.9837, 0.4431], ["O", 0.2951, 0.7567, 0.7944], ["Hf", 0.1162, 0.2361, 0.0175], ["O", 0.2561, 0.6154, 0.104], ["O", 0.3845, 0.336, 0.7466], ["O", 0.719, 0.1729, 0.4999], ["O", 0.407, 0.1767, 0.9062], ["O", 0.7489, 0.0899, 0.0743], ["O", 0.1476, 0.6085, 0.9157], ["Hf", 0.6105, 0.3458, 0.1073], ["Hf", 0.0959, 0.4525, 0.8086], ["O", 0.6884, 0.8557, 0.4394], ["O", 0.2231, 0.3693, 0.9285], ["Hf", 0.0852, 0.5591, 0.0934], ["O", 0.7025, 0.9015, 0.9286], ["O", 0.9608, 0.2219, 0.5461], ["O", 0.193, 0.0653, 0.9778], ["O", 0.4229, 0.6658, 0.9679], ["Al", 0.2722, 0.696, 0.9494], ["Hf", 0.4009, 0.8638, 0.2721], ["O", 0.9418, 0.4049, 0.3567], ["Al", 0.0972, 0.1527, 0.6461], ["O", 0.8341, 0.7203, 0.8536], ["O", 0.692, 0.0492, 0.3141], ["O", 0.5275, 0.9529, 0.1316], ["O", 0.9348, 0.4205, 0.7068], ["O", 0.8948, 0.5213, 0.1657], ["O", 0.2875, 0.2042, 0.5764], ["O", 0.7567, 0.3902, 0.0312], ["O", 0.1245, 0.0415, 0.5229], ["O", 0.9846, 0.4732, 0.9532], ["Hf", 0.1073, 0.9534, 0.0959], ["Hf", 0.3282, 0.0866, 0.446], ["Hf", 0.9256, 0.5874, 0.3432], ["Hf", 0.1497, 0.774, 0.3724], ["O", 0.9378, 0.2534, 0.0407], ["O", 0.1047, 0.3783, 0.1603], ["Al", 0.4373, 0.8133, 0.7022], ["Hf", 0.2455, 0.321, 0.2724], ["O", 0.0956, 0.868, 0.7593], ["Al", 0.2301, 0.6882, 0.6649], ["O", 0.4739, 0.9942, 0.3739], ["Al", 0.7653, 0.1832, 0.3532], ["O", 0.1757, 0.8247, 0.9777], ["O", 0.9173, 0.5531, 0.5243], ["O", 0.7755, 0.2269, 0.7814], ["Al", 0.8138, 0.9544, 0.0335], ["Hf", 0.0139, 0.7599, 0.8801], ["O", 0.8743, 0.8131, 0.6612], ["Hf", 0.811, 0.5928, 0.9964], ["O", 0.0685, 0.9063, 0.2671], ["O", 0.6675, 0.6764, 0.0284], ["O", 0.0711, 0.1125, 0.1609], ["O", 0.6978, 0.6747, 0.6422], ["O", 0.3789, 0.4444, 0.2591], ["O", 0.8112, 0.8738, 0.1689], ["O", 0.4656, 0.412, 0.0093], ["Hf", 0.6115, 0.0167, 0.499], ["O", 0.195, 0.1667, 0.3485], ["O", 0.3932, 0.93, 0.9484], ["O", 0.2848, 0.2253, 0.1249], ["Hf", 0.2404, 0.9444, 0.8392], ["Hf", 0.5458, 0.8058, 0.9972], ["Al", 0.6355, 0.063, 0.1649], ["O", 0.5909, 0.506, 0.1897], ["O", 0.2138, 0.5318, 0.682], ["O", 0.4811, 0.7328, 0.1766], ["Hf", 0.3819, 0.1432, 0.7206], ["O", 0.7613, 0.6524, 0.3321], ["O", 0.5317, 0.1833, 0.1314], ["O", 0.3715, 0.7037, 0.5986], ["O", 0.5489, 0.7872, 0.8124], ["Hf", 0.7124, 0.839, 0.7587]]}, "run_times": ["r²SCAN and HSE06 on the channel in our DFT code, 2 runs (3 to 12 atoms): 24 to 45 s each on 16 vCPUs (AMD EPYC, Intel Xeon).", "melt, quench and vibrations of the glass with PET-MAD, 6 runs (114 atoms): 2,317 to 2,909 s each on 4 vCPUs (AMD EPYC).", "r²SCAN relaxation of the glass in our DFT code, 6 runs (114 atoms): 196 to 564 s each on 16 vCPUs (AMD EPYC, Intel Xeon).", "levels of the glass in our DFT code, once with HSE06 and twice with dielectric-dependent PBE0, 6 runs (114 atoms): 466 to 752 s each on 16 vCPUs (AMD EPYC).", "melt and quench of the film with PET-MAD, 16 runs (143 atoms): 2,256 to 2,747 s each on 4 vCPUs (AMD EPYC).", "relaxation of the sheet on the film with PET-MAD and D3, 16 runs (179 atoms): 626 to 831 s each on 4 vCPUs (AMD EPYC).", "r²SCAN+rVV10 relaxation of the stack in our DFT code, 16 runs (179 atoms): 113 to 204 s each on 16 vCPUs (AMD EPYC, Intel Xeon)."]}